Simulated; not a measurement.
{"formula": "CaY5", "space_group": "Cm", "property": "relaxed structure and formation energy", "method": {"name": "r²SCAN", "program": "dft", "known_error": "On alloys and other crystals with few anions or none in our tests, it missed measured formation enthalpies by 0.05 eV per atom and volumes by 1.5% on average. Its competing phases and elements may have used any of our builds. Put on one zero, their energies agreed within 0.13 meV per atom in nine of ten, but about one magnetic run in fifty ended in another state."}, "notes": ["A learned potential took the relaxation's first steps, and DFT finished it. No distortion of lower symmetry was looked for, except any that an order of spins or orbitals brings, so the crystal may be unstable against one.", "The hull is built from a list of measured and predicted phases of these elements, in the same method. Most of those were relaxed by a learned potential and then loosely by DFT, which in a few left the potential's cell as it was.", "In our tests the cohesive energies of 22 transition metals missed by 0.4 eV per atom on average, and a compound carries its elements' errors in proportion.", "The states at the Fermi level are averaged over about 0.1 eV.", "A label such as Y1 counts that element's sites, in the structure's order.", "The formation energy is relative to fcc Ca and hcp Y (ferromagnetic in r²SCAN, unlike the real metal; the moments lower that metal by about 40 meV per Y atom).", "Our list of phases has no other structure of this formula, so none was compared.", "r²SCAN can give a metal moments that are too large, or that the real one lacks, and can choose the wrong order."], "values": {"formation_energy_eV_per_atom": 0.04, "energy_above_hull_meV_per_atom": 40, "cohesive_energy_eV_per_atom": 3.74, "band_gap_eV": 0.0, "states_at_fermi_level_per_eV_per_atom": 0.86, "unenhanced_sommerfeld_coefficient_mJ_per_K2_per_mol_of_atoms": 2.04, "density_g_per_cm3": 3.89, "volume_Å3_per_atom": 34.51, "magnetic_order": "antiferromagnetic", "kind_of_order_is_decided_in_this_method": true, "net_moment_μB_per_formula_unit": 0.0, "dimensions_of_bonding": 3, "is_polar": true, "nearest_neighbours_Å": {"Y–Y": 3.57, "Ca–Y": 3.6}, "neighbours": {"Ca": "10 Y (1 at 3.60, 4 at 3.68 and 5 at 3.70 Å) and 2 Ca at 3.66 Å [anticuboctahedron]", "Y1": "11 Y at 3.57 to 3.70 Å and 1 Ca at 3.70 Å [anticuboctahedron]", "Y2": "10 Y at 3.57 to 3.70 Å and 2 Ca at 3.70 Å [anticuboctahedron]", "Y3": "10 Y at 3.58 to 3.70 Å and 2 Ca at 3.68 Å [anticuboctahedron]", "Y4": "10 Y at 3.58 to 3.70 Å and 2 Ca at 3.70 Å [anticuboctahedron]", "Y5": "9 Y at 3.60 to 3.70 Å and 3 Ca (1 at 3.60 and 2 at 3.68 Å) [anticuboctahedron]"}, "lowest_mixture_of_other_formulas": [{"formula": "Y", "share_of_atoms": 0.833}, {"formula": "Ca", "share_of_atoms": 0.167}], "energy_above_that_mixture_meV_per_atom": 40}, "structure": {"cell": {"a": 13.437, "b": 3.665, "c": 8.693, "beta": 104.65}, "sites": [["Ca", "2a", 0, 0, 0], ["Y", "2a", 0.0582, 0, 0.6062], ["Y", "2a", 0.3312, 0, 0.6642], ["Y", "2a", 0.3876, 0, 0.2827], ["Y", "2a", 0.6687, 0, 0.3364], ["Y", "2a", 0.7249, 0, 0.9411]], "relaxed_in": "r²SCAN", "before_relaxation": {"source": "a calculated one from the Alexandria database", "space_group": "Cm", "cell": {"a": 13.224, "b": 3.661, "c": 8.613, "beta": 103.59}, "sites": [["Ca", "2a", 0, 0, 0], ["Y", "2a", 0.0566, 0, 0.6064], ["Y", "2a", 0.3301, 0, 0.6611], ["Y", "2a", 0.3825, 0, 0.2852], ["Y", "2a", 0.6683, 0, 0.3397], ["Y", "2a", 0.7256, 0, 0.9403]]}}, "notes_on_the_results": {"notes": ["The relaxed crystal is itself among the listed phases, one from Alexandria."]}, "run_times": {"relaxation_and_ground_state": ["The learned potential PET-MAD, first guess at the structure, which DFT may not use (6 atoms): 11 s on 4 vCPUs (Intel Xeon).", "r²SCAN single point, 24 runs: from 20 s (6 atoms, 240 k-points, light settings) to 2.1 min (12 atoms, 144 k-points, spin-polarised, light settings) on 4 vCPUs, summing to 28 min.", "r²SCAN single point, 5 runs (spin-polarised): from 19 s (6 atoms, 240 k-points, light settings) to 48 s (12 atoms, 120 k-points, light settings) on 16 vCPUs, summing to 2.6 min.", "r²SCAN single point (12 atoms, 240 k-points, spin-polarised): 4 s on one H100 GPU.", "r²SCAN relaxation (6 atoms, 200 k-points, spin-polarised, 5 steps): 5 s on one H100 GPU.", "r²SCAN relaxation (12 atoms, 120 k-points, spin-polarised, 5 steps): 90 s on 4 vCPUs (AMD EPYC 9R45).", "r²SCAN single point, 10 runs (spin-polarised, light settings): from 68 s (6 atoms, 240 k-points) to 7.4 min (12 atoms, 135 k-points) on 4 vCPUs, summing to 36 min.", "r²SCAN single point, 6 runs (spin-polarised, light settings): from 18 s (6 atoms, 240 k-points) to 2.8 min (12 atoms, 144 k-points) on 16 vCPUs, summing to 6.2 min.", "r²SCAN single point with band energies (12 atoms, 240 k-points, bands at 169 k-points, spin-polarised): 6 s on one H100 GPU.", "Together these used 6.8 vCPU-hours and 15 s of an H100."]}}